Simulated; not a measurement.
{"formula": "CaGa2P2", "space_group": "P6_3/mmc", "property": "point defect", "of": {"defect": "As on P's site"}, "method": {"name": "HSE06 supercell at one k-point, with the atoms held where r²SCAN left them after a search in PBEsol, and corrected for its size", "program": "VASP 6.6.1, with our DFT code for the band gap and the permittivities, and pydefect 0.10.1 for the correction", "known_error": "This sort of defect wasn't checked systematically, but donors' levels deeper than 0.1 eV were 0.3 eV from measured ones on average, and anion vacancies' 0.5 eV."}, "notes": ["Charges from +2 to −2 were calculated, in a supercell of 70 atoms whose images lie 10.2 Å apart. There, at one mean-value k-point, away from Γ, VASP relaxed 15 defect structures with PBEsol, and then, with r²SCAN, the best at each charge that the defect held. A relaxation stops, often at its first step in the second functional, once it is predicted to gain under 4 meV more in the first or 8 meV in the second, and that gain is counted. One that runs out of steps may have up to 50 meV left. The size correction (after Kumagai and Oba) uses a static permittivity of 15.1 to 18.1 by axis.", "VASP then ran HSE06 on one of the defect's structures and on the perfect cell, with the atoms held. Those are the states that were stable in r²SCAN or might become so, and the hybrid hasn't tested any other charge. The valence-band top is the perfect cell's highest level, moved by r²SCAN's step from its k-point to the true top, and the gap of 0.8 eV is HSE06's by our DFT code.", "An electron that might trap itself beside it wasn't sought. Only the nearest neighbours are listed, so longer bonds may be left out."], "caution": "The crystal's structure or ground state is in some doubt; see the notes after the results.", "structure": {"cell": {"a": 3.84, "c": 16.398}, "sites": [["Ca", "2a", 0, 0, 0], ["Ga", "4f", "1/3", "2/3", 0.1754], ["P", "4f", "1/3", "2/3", 0.6155]], "relaxed_in": "r²SCAN", "starting_structure": "a calculated one from the Materials Project"}, "values": {"host_band_gap_eV": 0.76, "stable_charges": [0], "transition_levels": []}, "ground_state": {"method": "r²SCAN", "program": "our DFT code", "energy_above_hull_meV_per_atom": 0, "magnetic_order": "none"}, "notes_on_the_results": {"notes": ["The defect is neutral at every Fermi level, with no level found in the gap. No positive state was found to be stable in the gap. No negative state was found to be stable in the gap.", "Counting from the valence-band top, the study from r²SCAN's energies, in the same gap, has no level in the gap.", "At a charge of 0, it has 3 Ga at 2.49 Å and 3 Ca at 2.95 Å, where P had 3 Ga at 2.43 Å and 3 Ca at 2.92 Å.", "The remaining notes are on the crystal's structure and ground state.", "In r²SCAN, a gap as narrow as this crystal's is often half the real one, or less."]}, "run_times": {"this_property": ["Our DFT code, r²SCAN single point (10 atoms, 72 k-points): 7 s on 4 vCPUs (Intel Xeon Platinum 8488C).", "Our DFT code, HSE06 single point with band energies (10 atoms, 98 k-points, bands at 1 k-point): 38 s on 16 vCPUs (Intel Xeon).", "Our DFT code, r²SCAN single point with band energies (10 atoms, 128 k-points, bands at 4 k-points): 11 s on 4 vCPUs (Intel Xeon Platinum 8259CL).", "Our DFT code, r²SCAN DFPT Γ-point phonons, permittivity and Born charges with their ground state (10 atoms, 128 k-points, 784-point k-mesh for the density and further k-points of its own for the field's response): 45 s on 16 vCPUs (AMD EPYC).", "pydefect, finite-size charge corrections, 12 runs: 2 to 3 s each on 4 vCPUs (AMD EPYC), summing to 28 s.", "Its runs, timed or not, include those on the perfect crystal, and the semilocal search for the defect's structures."]}}